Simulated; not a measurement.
{"formula": "Ca2Pt6BP", "space_group": "Pmmn", "property": "orbital make-up of the electronic states", "method": {"name": "r²SCAN, with Löwdin's projections of the states", "program": "our DFT code", "known_error": "In our tests on 61 crystals, our DFT code and VASP agreed within 0.05 eV on a centre and 1 point on a share nine times in ten, but another choice of orbitals often changes a share by 10 to 60% of itself, and typically moves a centre by 0.1 eV, or by 0.3 for an early metal's d and 0.7 for a metal's p."}, "notes": ["Our DFT code projects the states on free atoms' orbitals, made orthogonal by Löwdin's method, and our own script averages over energy, so counts and shares are approximate.", "A shell's centre is the mean energy of the middle 80% of its filled states, over all its element's atoms, and its marks are the means around their 10% and 90% points. Its count includes its share of the bonds, so a formally empty shell has one too.", "Energies are from the Fermi level, and states are counted down to −12 eV, or −17 for B 2p and P 3p. A shell may have gaps between its marks, so its centre is a mean and needn't be a level. Weight in a distant band can pull a mark far out, and the centre too.", "Densities of states are of both spins, and are converged to about 5%, except beside narrow peaks and in dips. Those at the Fermi level are averaged over about 0.1 eV, so beside a steep edge they take in its tail.", "The rest of the states lies in shells that aren't named, such as most elements' outer s, or in no orbital, as between the atoms. Most metals' empty p shells aren't projected on, so their neighbours' counts and shares take in part of that weight.", "The empty d shell of Ca is projected on for the shares, and not for the counts.", "The d shell of Ca is wide enough to take in part of the neighbours' states, so its weight at the Fermi level can be too high.", "These states are calculated without spin–orbit coupling, which would split Pt 5d."], "structure": {"origin_choice": 2, "cell": {"a": 5.701, "b": 8.425, "c": 7.117}, "sites": [["Ca", "4e", 0.25, 0.0348, 0.2206], ["Pt", "4e", 0.25, 0.5042, 0.6573], ["Pt", "4f", 0.5093, 0.25, 0.9334], ["Pt", "4f", 0.5114, 0.25, 0.5174], ["B", "2a", 0.25, 0.25, 0.7223], ["P", "2b", 0.25, 0.75, 0.8009]], "relaxed_in": "r²SCAN", "starting_structure": "a calculated one from the Alexandria database"}, "values": {"filled_shells": {"Pt 5d": {"electrons_per_atom": 9.0, "centre_eV": -3.48, "lower_mark_eV": -5.9, "upper_mark_eV": -1.6}, "B 2p": {"electrons_per_atom": 2.8, "centre_eV": -5.07, "lower_mark_eV": -7.6, "upper_mark_eV": -1.0}, "P 3p": {"electrons_per_atom": 3.6, "centre_eV": -5.35, "lower_mark_eV": -7.9, "upper_mark_eV": -1.4}}, "states_at_the_fermi_level_per_eV_per_atom": 0.33, "mean_states_per_eV_per_atom_in_ranges_from_the_fermi_level": {"−1.5 to 0 eV": 0.42, "−0.3 to 0 eV": 0.3, "0 to 0.3 eV": 0.31, "0 to 1.5 eV": 0.3}, "shares_at_the_fermi_level_percent": {"Pt 5d": 52, "P 3p": 11, "Ca 3d": 8, "B 2p": 7, "the rest": 22}, "states_at_the_fermi_level_per_eV_per_atom_of_its_element": {"Ca 3d": 0.13, "Pt 5d": 0.28, "B 2p": 0.23, "P 3p": 0.37}}, "ground_state": {"method": "r²SCAN", "program": "our DFT code", "energy_above_hull_meV_per_atom": 52, "magnetic_order": "none"}, "notes_on_the_results": {"notes": ["Within 1.5 eV of the Fermi level the density of states, per eV and atom and averaged over about 0.1 eV, is highest (0.84) at the lower end of that range. Within 1.5 eV of the Fermi level it is lowest (0.23) at −0.45 eV."]}, "run_times": {"this_property": ["Our DFT code, r²SCAN single point with density of states, 2 runs (20 atoms, 150 k-points, 864-point k-mesh for the density of states): 1.9 to 3.0 min each on 16 vCPUs (Intel Xeon).", "Of these, the runs added for the analysis of the shells (methods run: r²SCAN) used 30 vCPU-minutes.", "Of these, the runs added for the analysis of the Fermi level (methods run: r²SCAN) used 47 vCPU-minutes.", "A calculation may also rest on runs that weren't added for it."]}}